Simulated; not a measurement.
{"material": "Be(0001) on Sc₂O₃(110) (bixbyite structure)", "family": "metal films on ceramics with which they would react", "design": {"metal": "Be(0001)", "substrate": "Sc2O3(110)"}, "interface": "Be(0001) on Sc₂O₃(110) (bixbyite structure)", "metal_structure": "hcp", "model": "A clean film on a clean face, at 0 K. It is strained to a common cell with at least six of its atoms to a layer, and never to a smaller one or a multiple of that, even where the two lattices match, so it usually meets the face at many different sites. The work of adhesion is the work to part them, or twice the metal's surface energy if that is less. The contact angle follows from it by the Young–Dupré equation.", "method": "r²SCAN+rVV10 with PAW at 450 eV, in the DFT code. The learned potential PET-MAD searched for the face's reconstruction and the film's placing, and DFT relaxed the lowest that it found, with the ceramic's lower half held and the film's outer layers rigid. There is no dipole correction. Each material's crystal and surface energy, and an insulator's band edges, were calculated once beforehand, and aren't among this design's timed runs.", "check_against_measurements": {"summary": "This method failed its check. On 45 pairs that would react, changes in the work of adhesion were 1.3 J/m² from those of liquid drops, mostly read at second hand, where 0.45 was allowed and predicting none gives 0.94. Under half of the large changes had the right sign. The drops' works were divided by 0.78, for temperature. A real drop lies on the products of its reaction, while this film lies on the unreacted crystal. The angle was not scored, and the height and any barrier are unchecked.", "properties": {}}, "caution": "Some of these results are doubtful; see the notes after them.", "work_of_adhesion_J_per_m2": 1.23, "work_to_part_J_per_m2": 1.23, "work_to_part_before_sides_relax_J_per_m2": 2.53, "work_to_part_by_PET_MAD_J_per_m2": 0.91, "given_back_as_sides_relax_J_per_m2": {"film": 0.55, "ceramic": 0.75}, "contact_angle_degrees": 113, "metal_surface_energy_J_per_m2": 1.99, "ceramic_surface_energy_mean_of_both_faces_J_per_m2": 1.65, "first_layer_above_highest_ceramic_atom_angstrom": 1.09, "first_layer_to_nearest_ceramic_atom": {"Be–Sc": {"least_angstrom": 2.66, "mean_angstrom": 3.1, "film_atoms": 31, "film_atoms_near_the_least": 12, "near_means_within_angstrom": 0.35}, "Be–O": {"least_angstrom": 1.52, "mean_angstrom": 2.84, "film_atoms": 31, "film_atoms_near_the_least": 7, "near_means_within_angstrom": 0.35}}, "in_the_top_angstrom_of_a_cell_of_the_bare_face": "6 O and 4 Sc", "area_angstrom2": 136.2, "film_principal_strains": [0.043, -0.0478], "angle_as_laid_between_film_shortest_in_plane_bond_and_face_shortest_repeat_degrees": 12.7, "k_mesh": [3, 2, 1], "electron_barrier_with_HSE06_edges_eV": 2.24, "ceramic_HSE06_gap_on_its_mesh_eV": 5.7, "barrier_range_over_the_middle_atoms_eV": 0.51, "barrier_definition": "The bulk's HSE06 conduction edge, lined up on the electrostatic potential at the slab's middle atoms, less the slab's r²SCAN+rVV10 Fermi level. The range is the span of those atoms' line-ups. That span is between single sites of a thin, relaxed slab, and isn't the mean's error. In 173 test designs the innermost atoms alone moved the mean by at most about 0.25 eV.", "bulk_HSE06_and_r2SCAN_edges_seconds_on_16_CPUs": 738, "structure_relaxed_by_PET_MAD": {"cell_angstrom": [[8.498, 0.0, 0.0], [2.833, 16.025, 0.0], [0.0, 0.0, 31.385]], "elements": ["Sc", "Sc", "O", "O", "O", "O", "O", "O", "Sc", "Sc", "Sc", "Sc", "O", "O", "O", "O", "O", "O", "Sc", "Sc", "O", "O", "Sc", "Sc", "O", "O", "O", "O", "Sc", "Sc", "Sc", "Sc", "O", "O", "O", "O", "Sc", "Sc", "O", "O", "Sc", "Sc", "O", "O", "O", "O", "O", "O", "Sc", "Sc", "Sc", "Sc", "O", "O", "O", "O", "O", "O", "Sc", "Sc", "O", "O", "Sc", "Sc", "O", "O", "O", "O", "Sc", "Sc", "Sc", "Sc", "O", "O", "O", "O", "Sc", "Sc", "O", "O", "Sc", "Sc", "O", "O", "O", "O", "O", "O", "Sc", "Sc", "Sc", "Sc", "O", "O", "O", "O", "O", "O", "Sc", "Sc", "O", "O", "Sc", "Sc", "O", "O", "O", "O", "Sc", "Sc", "Sc", "Sc", "O", "O", "O", "O", "Sc", "Sc", "O", "O", "Sc", "Sc", "O", "O", "O", "O", "O", "O", "Sc", "Sc", "Sc", "Sc", "O", "O", "O", "O", "O", "O", "Sc", "Sc", "O", "O", "Sc", "Sc", "O", "O", "O", "O", "Sc", "Sc", "Sc", "Sc", "O", "O", "O", "O", "Sc", "Sc", "O", "O", "Be", "Be", "Be", "Be", "Be", "Be", "Be", "Be", "Be", "Be", "Be", "Be", "Be", "Be", "Be", "Be", "Be", "Be", "Be", "Be", "Be", "Be", "Be", "Be", "Be", "Be", "Be", "Be", "Be", "Be", "Be", "Be", "Be", "Be", "Be", "Be", "Be", "Be", "Be", "Be", "Be", "Be", "Be", "Be", "Be", "Be", "Be", "Be", "Be", "Be", "Be", "Be", "Be", "Be", "Be", "Be", "Be", "Be", "Be", "Be", "Be", "Be", "Be", "Be", "Be", "Be", "Be", "Be", "Be", "Be", "Be", "Be", "Be", "Be", "Be", "Be", "Be", "Be", "Be", "Be", "Be", "Be", "Be", "Be", "Be", "Be", "Be", "Be", "Be", "Be", "Be", "Be", "Be", "Be", "Be", "Be", "Be", "Be", "Be", "Be", "Be", "Be", "Be", "Be", "Be", "Be", "Be", "Be", "Be", "Be", "Be", "Be", "Be", "Be", "Be", "Be", "Be", "Be", "Be", "Be", "Be", "Be", "Be", "Be"], "positions_angstrom": [[1.056, 5.086, 5.617], [6.721, 13.098, 5.617], [5.356, 1.201, 5.5], [2.523, 9.213, 5.5], [4.778, 6.732, 5.508], [10.444, 14.744, 5.508], [8.932, 7.026, 5.58], [6.099, 15.039, 5.58], [4.031, 2.662, 5.794], [9.697, 10.674, 5.794], [6.845, 6.725, 5.796], [4.013, 14.737, 5.796], [0.856, 0.672, 5.874], [6.522, 8.684, 5.874], [7.66, 4.728, 5.83], [4.827, 12.741, 5.83], [2.112, 3.327, 5.669], [7.778, 11.339, 5.669], [7.277, 0.722, 5.96], [4.444, 8.734, 5.96], [4.845, 3.979, 7.0], [10.511, 11.991, 7.0], [1.596, 7.855, 7.01], [7.261, 15.867, 7.01], [2.138, 5.746, 7.156], [7.804, 13.758, 7.156], [7.808, 2.316, 7.304], [4.976, 10.328, 7.304], [4.238, 5.977, 7.326], [9.903, 13.99, 7.326], [1.361, 2.012, 7.245], [7.027, 10.024, 7.245], [3.474, 1.665, 7.42], [9.14, 9.677, 7.42], [6.303, 6.198, 7.683], [3.47, 14.211, 7.683], [6.873, 4.112, 7.621], [4.04, 12.124, 7.621], [3.655, 7.965, 7.674], [9.321, 15.977, 7.674], [4.021, 3.147, 8.888], [9.687, 11.16, 8.888], [0.818, 0.73, 8.933], [6.483, 8.743, 8.933], [9.319, 7.304, 8.915], [6.487, 15.316, 8.915], [1.894, 3.238, 8.996], [7.559, 11.25, 8.996], [1.614, 5.288, 9.134], [7.28, 13.3, 9.134], [7.296, 1.279, 9.107], [4.464, 9.291, 9.107], [8.089, 4.862, 9.195], [5.256, 12.874, 9.195], [3.776, 5.174, 9.267], [9.442, 13.186, 9.267], [6.062, 3.002, 9.269], [3.229, 11.015, 9.269], [7.292, 6.878, 9.362], [4.459, 14.89, 9.362], [6.336, 0.096, 10.507], [3.503, 8.108, 10.507], [1.61, 1.864, 10.559], [7.275, 9.876, 10.559], [3.761, 2.042, 10.587], [9.427, 10.054, 10.587], [6.078, 5.863, 10.77], [3.245, 13.876, 10.77], [7.081, 16.023, 10.808], [9.914, 8.01, 10.808], [7.076, 4.009, 10.836], [4.243, 12.021, 10.836], [8.086, 2.149, 10.91], [5.254, 10.161, 10.91], [1.897, 5.97, 11.083], [7.562, 13.982, 11.083], [4.046, 6.153, 11.085], [9.712, 14.165, 11.085], [7.829, 7.912, 11.157], [4.996, 15.924, 11.157], [6.881, 1.15, 12.316], [4.046, 9.166, 12.313], [8.079, 4.998, 12.452], [5.254, 13.007, 12.413], [1.891, 2.834, 12.417], [7.565, 10.809, 12.426], [6.081, 3.15, 12.515], [3.242, 11.139, 12.488], [6.884, 6.73, 12.564], [4.048, 14.736, 12.552], [4.048, 2.728, 12.534], [9.708, 10.726, 12.569], [3.758, 4.786, 12.701], [9.428, 12.784, 12.671], [4.848, 0.738, 12.719], [2.012, 8.711, 12.745], [4.842, 7.28, 12.761], [10.511, 15.315, 12.738], [1.615, 4.875, 12.846], [7.28, 12.869, 12.828], [4.86, 16.041, 13.981], [7.702, 7.984, 14.035], [7.287, 3.881, 14.094], [4.456, 11.885, 14.051], [7.811, 1.81, 14.102], [4.988, 9.788, 14.062], [2.19, 6.32, 14.341], [7.821, 14.346, 14.253], [1.4, 2.01, 14.282], [7.076, 10.032, 14.305], [4.258, 6.018, 14.306], [9.918, 14.025, 14.288], [6.311, 5.671, 14.394], [3.499, 13.696, 14.352], [3.503, 2.264, 14.524], [9.177, 10.232, 14.56], [4.042, 0.114, 14.499], [9.712, 8.16, 14.553], [0.835, 4.031, 14.666], [6.493, 12.022, 14.63], [6.87, 7.122, 15.81], [4.031, 15.146, 15.786], [3.734, 4.758, 16.139], [9.345, 12.761, 15.921], [6.474, 3.275, 16.051], [3.637, 11.296, 15.889], [4.71, 7.266, 15.976], [10.41, 15.276, 15.91], [7.305, 1.261, 16.069], [4.412, 9.328, 16.031], [1.64, 5.29, 16.155], [7.307, 13.33, 16.129], [5.248, 0.866, 16.094], [2.378, 8.867, 16.217], [0.96, 1.205, 16.205], [6.526, 9.189, 16.21], [8.899, 6.995, 16.309], [6.073, 15.072, 16.244], [4.421, 2.803, 16.186], [10.073, 10.874, 16.332], [9.225, 3.994, 17.419], [6.34, 12.039, 17.39], [4.52, 6.019, 17.541], [10.133, 13.874, 17.496], [6.507, 5.833, 17.375], [3.714, 13.996, 17.396], [3.332, 1.965, 17.629], [8.796, 9.845, 17.577], [7.251, 4.029, 17.809], [4.292, 12.141, 17.696], [7.094, 16.043, 17.681], [9.787, 8.093, 17.756], [2.491, 6.346, 17.971], [8.214, 14.422, 17.701], [7.63, 1.83, 18.074], [4.632, 9.94, 18.018], [1.35, 2.183, 17.932], [6.848, 10.221, 17.923], [5.564, 4.021, 19.251], [2.184, 11.89, 18.092], [14.698, 10.54, 20.6], [12.68, 9.941, 19.468], [10.01, 9.54, 20.456], [16.298, 9.008, 20.472], [15.268, 12.592, 20.426], [12.961, 12.025, 20.545], [10.628, 11.661, 19.599], [16.892, 11.096, 20.497], [15.888, 14.693, 20.425], [13.632, 14.132, 20.43], [11.332, 13.67, 20.494], [17.556, 13.172, 20.502], [16.509, 16.764, 20.469], [14.26, 16.203, 20.456], [11.999, 15.754, 20.408], [18.223, 15.269, 20.453], [17.159, 18.829, 20.314], [14.811, 18.3, 20.447], [12.649, 17.775, 20.587], [18.874, 17.313, 19.508], [17.848, 20.879, 20.388], [15.568, 20.454, 20.22], [13.264, 19.886, 20.484], [11.082, 19.328, 20.584], [18.497, 22.963, 20.396], [16.124, 22.592, 20.53], [13.808, 21.999, 19.494], [11.596, 21.392, 20.408], [16.949, 24.514, 20.48], [14.482, 24.151, 20.501], [12.25, 23.483, 20.516], [15.672, 11.354, 22.332], [13.378, 10.82, 22.324], [11.17, 10.283, 22.221], [17.308, 9.812, 22.279], [16.3, 13.411, 22.274], [14.01, 12.887, 22.282], [11.743, 12.374, 22.316], [17.992, 11.857, 22.263], [16.946, 15.49, 22.257], [14.644, 14.964, 22.299], [12.373, 14.451, 22.261], [10.087, 13.934, 22.3], [17.616, 17.544, 22.235], [15.277, 17.033, 22.281], [13.01, 16.524, 22.307], [10.753, 15.989, 22.315], [18.205, 19.616, 22.264], [15.941, 19.108, 22.232], [13.63, 18.606, 22.324], [11.386, 18.06, 22.326], [18.873, 21.674, 22.274], [16.55, 21.176, 22.234], [14.322, 20.644, 22.326], [12.029, 20.152, 22.308], [19.499, 23.75, 22.288], [17.253, 23.235, 22.292], [14.89, 22.728, 22.304], [12.675, 22.192, 22.251], [15.024, 9.285, 22.333], [12.782, 8.717, 22.295], [13.275, 24.288, 22.299], [14.647, 10.546, 24.1], [12.362, 10.03, 24.1], [10.078, 9.512, 24.1], [16.291, 8.996, 24.1], [15.286, 12.614, 24.1], [13.002, 12.097, 24.1], [10.717, 11.58, 24.1], [16.931, 11.063, 24.1], [15.926, 14.682, 24.1], [13.641, 14.165, 24.1], [11.357, 13.648, 24.1], [17.571, 13.131, 24.1], [16.566, 16.75, 24.1], [14.281, 16.233, 24.1], [11.997, 15.716, 24.1], [18.21, 15.199, 24.1], [17.205, 18.817, 24.1], [14.921, 18.3, 24.1], [12.636, 17.783, 24.1], [18.85, 17.266, 24.1], [17.845, 20.885, 24.1], [15.56, 20.368, 24.1], [13.276, 19.851, 24.1], [10.991, 19.334, 24.1], [18.484, 22.952, 24.1], [16.2, 22.436, 24.1], [13.916, 21.919, 24.1], [11.631, 21.402, 24.1], [16.84, 24.503, 24.1], [14.555, 23.986, 24.1], [12.271, 23.47, 24.1], [15.621, 11.408, 25.885], [13.337, 10.891, 25.885], [11.052, 10.374, 25.885], [17.266, 9.857, 25.885], [16.261, 13.476, 25.885], [13.976, 12.959, 25.885], [11.692, 12.442, 25.885], [17.906, 11.925, 25.885], [16.901, 15.543, 25.885], [14.616, 15.026, 25.885], [12.332, 14.51, 25.885], [10.047, 13.992, 25.885], [17.54, 17.611, 25.885], [15.256, 17.094, 25.885], [12.971, 16.577, 25.885], [10.687, 16.06, 25.885], [18.18, 19.679, 25.885], [15.895, 19.162, 25.885], [13.611, 18.645, 25.885], [11.326, 18.128, 25.885], [18.82, 21.746, 25.885], [16.535, 21.23, 25.885], [14.251, 20.712, 25.885], [11.966, 20.196, 25.885], [19.459, 23.814, 25.885], [17.175, 23.297, 25.885], [14.89, 22.78, 25.885], [12.606, 22.263, 25.885], [14.982, 9.34, 25.885], [12.697, 8.823, 25.885], [13.245, 24.331, 25.885]]}, "structure_relaxed_by_DFT": {"cell_angstrom": [[8.498, 0.0, 0.0], [2.833, 16.025, 0.0], [0.0, 0.0, 31.385]], "elements": ["Sc", "Sc", "O", "O", "O", "O", "O", "O", "Sc", "Sc", "Sc", "Sc", "O", "O", "O", "O", "O", "O", "Sc", "Sc", "O", "O", "Sc", "Sc", "O", "O", "O", "O", "Sc", "Sc", "Sc", "Sc", "O", "O", "O", "O", "Sc", "Sc", "O", "O", "Sc", "Sc", "O", "O", "O", "O", "O", "O", "Sc", "Sc", "Sc", "Sc", "O", "O", "O", "O", "O", "O", "Sc", "Sc", "O", "O", "Sc", "Sc", "O", "O", "O", "O", "Sc", "Sc", "Sc", "Sc", "O", "O", "O", "O", "Sc", "Sc", "O", "O", "Sc", "Sc", "O", "O", "O", "O", "O", "O", "Sc", "Sc", "Sc", "Sc", "O", "O", "O", "O", "O", "O", "Sc", "Sc", "O", "O", "Sc", "Sc", "O", "O", "O", "O", "Sc", "Sc", "Sc", "Sc", "O", "O", "O", "O", "Sc", "Sc", "O", "O", "Sc", "Sc", "O", "O", "O", "O", "O", "O", "Sc", "Sc", "Sc", "Sc", "O", "O", "O", "O", "O", "O", "Sc", "Sc", "O", "O", "Sc", "Sc", "O", "O", "O", "O", "Sc", "Sc", "Sc", "Sc", "O", "O", "O", "O", "Sc", "Sc", "O", "O", "Be", "Be", "Be", "Be", "Be", "Be", "Be", "Be", "Be", "Be", "Be", "Be", "Be", "Be", "Be", "Be", "Be", "Be", "Be", "Be", "Be", "Be", "Be", "Be", "Be", "Be", "Be", "Be", "Be", "Be", "Be", "Be", "Be", "Be", "Be", "Be", "Be", "Be", "Be", "Be", "Be", "Be", "Be", "Be", "Be", "Be", "Be", "Be", "Be", "Be", "Be", "Be", "Be", "Be", "Be", "Be", "Be", "Be", "Be", "Be", "Be", "Be", "Be", "Be", "Be", "Be", "Be", "Be", "Be", "Be", "Be", "Be", "Be", "Be", "Be", "Be", "Be", "Be", "Be", "Be", "Be", "Be", "Be", "Be", "Be", "Be", "Be", "Be", "Be", "Be", "Be", "Be", "Be", "Be", "Be", "Be", "Be", "Be", "Be", "Be", "Be", "Be", "Be", "Be", "Be", "Be", "Be", "Be", "Be", "Be", "Be", "Be", "Be", "Be", "Be", "Be", "Be", "Be", "Be", "Be", "Be", "Be", "Be", "Be"], "positions_angstrom": [[1.056, 5.086, 5.617], [6.721, 13.098, 5.617], [5.356, 1.201, 5.5], [2.523, 9.213, 5.5], [4.778, 6.732, 5.508], [10.444, 14.744, 5.508], [8.932, 7.026, 5.58], [6.099, 15.039, 5.58], [4.031, 2.662, 5.794], [9.697, 10.674, 5.794], [6.845, 6.725, 5.796], [4.013, 14.737, 5.796], [0.856, 0.672, 5.874], [6.522, 8.684, 5.874], [7.66, 4.728, 5.83], [4.827, 12.741, 5.83], [2.112, 3.327, 5.669], [7.778, 11.339, 5.669], [7.277, 0.722, 5.96], [4.444, 8.734, 5.96], [4.845, 3.979, 7.0], [10.511, 11.991, 7.0], [1.596, 7.855, 7.01], [7.261, 15.867, 7.01], [2.138, 5.746, 7.156], [7.804, 13.758, 7.156], [7.808, 2.316, 7.304], [4.976, 10.328, 7.304], [4.238, 5.977, 7.326], [9.903, 13.99, 7.326], [1.361, 2.012, 7.245], [7.027, 10.024, 7.245], [3.474, 1.665, 7.42], [9.14, 9.677, 7.42], [6.303, 6.198, 7.683], [3.47, 14.211, 7.683], [6.873, 4.112, 7.621], [4.04, 12.124, 7.621], [3.655, 7.965, 7.674], [9.321, 15.977, 7.674], [4.021, 3.147, 8.888], [9.687, 11.16, 8.888], [0.818, 0.73, 8.933], [6.483, 8.743, 8.933], [9.319, 7.304, 8.915], [6.487, 15.316, 8.915], [1.894, 3.238, 8.996], [7.559, 11.25, 8.996], [1.614, 5.288, 9.134], [7.28, 13.3, 9.134], [7.296, 1.279, 9.107], [4.464, 9.291, 9.107], [8.089, 4.862, 9.195], [5.256, 12.874, 9.195], [3.776, 5.174, 9.267], [9.442, 13.186, 9.267], [6.062, 3.002, 9.269], [3.229, 11.015, 9.269], [7.292, 6.878, 9.362], [4.459, 14.89, 9.362], [6.336, 0.096, 10.507], [3.503, 8.108, 10.507], [1.61, 1.864, 10.559], [7.275, 9.876, 10.559], [3.761, 2.042, 10.587], [9.427, 10.054, 10.587], [6.078, 5.863, 10.77], [3.245, 13.876, 10.77], [7.081, 16.023, 10.808], [9.914, 8.01, 10.808], [7.076, 4.009, 10.836], [4.243, 12.021, 10.836], [8.086, 2.149, 10.91], [5.254, 10.161, 10.91], [1.897, 5.97, 11.083], [7.562, 13.982, 11.083], [4.046, 6.153, 11.085], [9.712, 14.165, 11.085], [7.829, 7.912, 11.157], [4.996, 15.924, 11.157], [6.874, 1.15, 12.32], [4.04, 9.165, 12.316], [8.082, 5.0, 12.436], [5.257, 13.011, 12.396], [1.887, 2.836, 12.403], [7.559, 10.811, 12.415], [6.074, 3.156, 12.502], [3.237, 11.145, 12.475], [6.879, 6.727, 12.572], [4.042, 14.735, 12.559], [4.044, 2.729, 12.538], [9.703, 10.727, 12.573], [3.761, 4.786, 12.693], [9.429, 12.783, 12.662], [4.846, 0.735, 12.711], [2.011, 8.712, 12.736], [4.838, 7.283, 12.755], [10.507, 15.314, 12.732], [1.614, 4.875, 12.85], [7.282, 12.868, 12.832], [4.853, 16.045, 13.96], [7.693, 7.993, 14.015], [7.289, 3.88, 14.095], [4.458, 11.883, 14.044], [7.815, 1.807, 14.074], [4.992, 9.79, 14.041], [2.184, 6.325, 14.321], [7.82, 14.351, 14.242], [1.396, 2.01, 14.28], [7.075, 10.032, 14.31], [4.254, 6.021, 14.312], [9.913, 14.025, 14.299], [6.311, 5.674, 14.379], [3.496, 13.694, 14.34], [3.498, 2.264, 14.512], [9.171, 10.237, 14.545], [4.035, 0.119, 14.504], [9.704, 8.163, 14.556], [0.833, 4.029, 14.653], [6.49, 12.022, 14.616], [6.86, 7.135, 15.811], [4.017, 15.158, 15.779], [3.737, 4.764, 16.104], [9.342, 12.758, 15.908], [6.483, 3.282, 16.015], [3.637, 11.302, 15.856], [4.703, 7.275, 15.963], [10.399, 15.282, 15.893], [7.301, 1.265, 16.057], [4.412, 9.336, 16.024], [1.645, 5.312, 16.153], [7.305, 13.349, 16.123], [5.25, 0.873, 16.067], [2.386, 8.871, 16.19], [0.953, 1.208, 16.18], [6.52, 9.195, 16.198], [8.89, 7.013, 16.283], [6.056, 15.081, 16.223], [4.431, 2.809, 16.173], [10.081, 10.881, 16.323], [9.227, 4.009, 17.383], [6.337, 12.059, 17.357], [4.512, 6.017, 17.529], [10.129, 13.872, 17.507], [6.5, 5.826, 17.334], [3.694, 13.994, 17.364], [3.315, 1.958, 17.569], [8.784, 9.848, 17.518], [7.262, 4.031, 17.801], [4.294, 12.146, 17.675], [7.075, 16.059, 17.666], [9.783, 8.11, 17.738], [2.492, 6.369, 17.918], [8.22, 14.462, 17.636], [7.63, 1.844, 18.04], [4.622, 9.983, 17.992], [1.344, 2.195, 17.921], [6.851, 10.25, 17.924], [5.536, 4.037, 19.221], [2.196, 11.879, 18.083], [14.717, 10.551, 20.568], [12.737, 9.952, 19.466], [9.956, 9.559, 20.442], [16.279, 9.015, 20.458], [15.247, 12.598, 20.378], [12.996, 12.067, 20.517], [10.565, 11.707, 19.602], [16.858, 11.106, 20.461], [15.849, 14.702, 20.397], [13.626, 14.144, 20.393], [11.299, 13.71, 20.486], [17.528, 13.212, 20.484], [16.456, 16.783, 20.419], [14.239, 16.212, 20.416], [11.985, 15.794, 20.391], [18.203, 15.332, 20.417], [17.147, 18.834, 20.248], [14.784, 18.305, 20.443], [12.652, 17.8, 20.553], [18.871, 17.361, 19.502], [17.833, 20.893, 20.329], [15.549, 20.493, 20.153], [13.247, 19.898, 20.43], [11.057, 19.336, 20.562], [18.482, 22.97, 20.371], [16.122, 22.631, 20.508], [13.768, 22.036, 19.454], [11.58, 21.404, 20.358], [16.947, 24.545, 20.479], [14.469, 24.206, 20.49], [12.219, 23.491, 20.471], [15.669, 11.341, 22.308], [13.387, 10.781, 22.268], [11.194, 10.232, 22.154], [17.295, 9.795, 22.273], [16.293, 13.376, 22.251], [14.031, 12.87, 22.255], [11.751, 12.343, 22.268], [18.008, 11.819, 22.188], [16.946, 15.449, 22.21], [14.638, 14.961, 22.278], [12.394, 14.419, 22.232], [10.091, 13.895, 22.293], [17.647, 17.498, 22.173], [15.266, 17.012, 22.265], [13.01, 16.505, 22.277], [10.773, 15.932, 22.299], [18.191, 19.592, 22.23], [15.958, 19.067, 22.202], [13.64, 18.587, 22.304], [11.382, 18.021, 22.284], [18.879, 21.648, 22.241], [16.552, 21.16, 22.203], [14.341, 20.612, 22.285], [12.044, 20.122, 22.269], [19.509, 23.721, 22.259], [17.259, 23.222, 22.276], [14.893, 22.69, 22.279], [12.688, 22.162, 22.204], [15.03, 9.269, 22.314], [12.798, 8.66, 22.283], [13.274, 24.256, 22.272], [14.656, 10.543, 24.074], [12.371, 10.026, 24.074], [10.087, 9.509, 24.074], [16.3, 8.992, 24.074], [15.295, 12.611, 24.074], [13.011, 12.094, 24.074], [10.726, 11.577, 24.074], [16.94, 11.06, 24.074], [15.935, 14.678, 24.074], [13.65, 14.161, 24.074], [11.366, 13.644, 24.074], [17.58, 13.128, 24.074], [16.575, 16.746, 24.074], [14.29, 16.229, 24.074], [12.006, 15.712, 24.074], [18.22, 15.195, 24.074], [17.214, 18.814, 24.074], [14.93, 18.297, 24.074], [12.645, 17.78, 24.074], [18.859, 17.263, 24.074], [17.854, 20.881, 24.074], [15.57, 20.364, 24.074], [13.285, 19.848, 24.074], [11.0, 19.331, 24.074], [18.494, 22.949, 24.074], [16.209, 22.432, 24.074], [13.925, 21.915, 24.074], [11.64, 21.398, 24.074], [16.849, 24.5, 24.074], [14.564, 23.983, 24.074], [12.28, 23.466, 24.074], [15.63, 11.404, 25.859], [13.346, 10.888, 25.859], [11.061, 10.371, 25.859], [17.275, 9.854, 25.859], [16.27, 13.472, 25.859], [13.986, 12.955, 25.859], [11.701, 12.438, 25.859], [17.915, 11.921, 25.859], [16.91, 15.54, 25.859], [14.625, 15.023, 25.859], [12.341, 14.506, 25.859], [10.056, 13.989, 25.859], [17.549, 17.608, 25.859], [15.265, 17.091, 25.859], [12.98, 16.574, 25.859], [10.696, 16.057, 25.859], [18.189, 19.675, 25.859], [15.904, 19.158, 25.859], [13.62, 18.641, 25.859], [11.336, 18.124, 25.859], [18.829, 21.743, 25.859], [16.544, 21.226, 25.859], [14.26, 20.709, 25.859], [11.975, 20.192, 25.859], [19.468, 23.811, 25.859], [17.184, 23.294, 25.859], [14.899, 22.777, 25.859], [12.615, 22.26, 25.859], [14.991, 9.337, 25.859], [12.706, 8.82, 25.859], [13.254, 24.328, 25.859]]}, "notes_on_the_results": {"warnings": ["The first layer has been pulled out of shape. For 3 of its 31 Be, the nearest atom of the film's other layers is 2.94 to 2.99 Å away, against 2.18 Å as it was laid. Parting the film just behind that layer wasn't calculated.", "The ceramic's top, from which the height is taken, is at its highest O, and 1.16 Å above the bare face's. Of the atoms in its outer 1 Å, 1 of 12 O has risen by 1.16 Å, 4 of 8 Sc have risen by 0.12 to 0.15 Å and 5 of 12 O have sunk by 0.12 to 0.30 Å. The rest have kept their heights within 0.1 Å.", "By PET-MAD's energies of known phases, these two would react, by 0.11 eV an atom. This is their contact before any new phase has grown."]}, "run_times": ["search of a film's placings with PET-MAD (284 atoms): 334 s on 16 vCPUs (Intel Xeon).", "r²SCAN+rVV10 relaxation of a slab, 5 runs (124 to 284 atoms): 142 to 4,092 s each on 16 vCPUs (AMD EPYC, Intel Xeon).", "r²SCAN+rVV10 levels of a slab (284 atoms): 377 s on 16 vCPUs (Intel Xeon)."]}